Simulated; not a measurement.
{"formula": "Rh8Sn", "space_group": "I4/mmm", "property": "magnetic ground state among collinear orders", "method": {"name": "r²SCAN", "program": "dft", "known_error": "On metals with no moment on V to Ni or in an f shell in our tests, it told rightly whether a magnet has a net moment or is an antiferromagnet in 4 of 7, gave moments to 7 of 18 that have no magnetic order, and made weak magnets' moments several times too large. Its competing phases and elements may have used any of our builds. Put on one zero, their energies agreed within 0.13 meV per atom in nine of ten, but about one magnetic run in fifty ended in another state."}, "notes": ["The moments are spins alone, and a site's is that within a sphere whose radius is about 0.4 of its atom's shortest bond.", "A label such as Rh1 counts that element's sites, in the structure's order.", "The values with spin–orbit coupling rest on a further run, with no atom moved and the spins started along c. All the others leave it out.", "The polarisation is averaged over about 0.1 eV."], "caution": "Some of these results are doubtful; see the notes after them.", "structure": {"cell": {"a": 8.181, "c": 3.866}, "sites": [["Rh", "8h", 0.3283, 0.3283, 0], ["Rh", "8i", 0.3368, 0, 0], ["Sn", "2a", 0, 0, 0]], "relaxed_in": "r²SCAN", "starting_structure": "a calculated one from the Alexandria database"}, "values": {"magnetic_order": "ferromagnetic", "kind_of_order_is_decided_in_this_method": false, "net_moment_μB_per_formula_unit": 2.01, "magnetisation_T": 0.18, "site_moments_μB": {"Rh1": 0.29, "Rh2": 0.23}, "spin_polarisation_at_fermi_level_percent": 5, "with_spin_orbit": {"sizes_of_spin_moments_μB": {"Rh": 0.35}, "net_spin_moment_μB_per_formula_unit": 2.71}, "without_it_on_the_same_k_points": {"sizes_of_spin_moments_μB": {"Rh": 0.37}, "net_spin_moment_μB_per_formula_unit": 2.87}, "list_of_orders": [{"order": "parallel spins", "energy_meV_per_magnetic_atom": 0}, {"order": "no moments", "energy_meV_per_magnetic_atom": 3.2}]}, "ground_state": {"method": "r²SCAN", "program": "dft", "energy_above_hull_meV_per_atom": 56}, "notes_on_the_results": {"notes": ["By their coarse meshes of k-points, the list's energies can be several meV off.", "The magnetic order is undecided, since the lowest states are too close to rank with confidence. One of them has no moments, and the values are for another. DFT often gives a metal weak moments that the real one lacks, so this one's may not be real.", "This is the lowest state found from 31 collinear starts. The list's distances and energies, per Rh, are from rougher runs with fewer k-points, on the structure relaxed from parallel spins. With the two compared states relaxed and with the full k-points, the best other state lies 3.6 meV per Rh higher.", "Its states at the Fermi level have no value with spin–orbit coupling, since the ground state and the further runs with it and without it don't all have the same net moment, which may or may not be the coupling's doing."]}}